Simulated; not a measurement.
{"formula": "Ca3Cr2Si4O14", "space_group": "C2/c", "property": "effective masses", "method": {"name": "r²SCAN+U without spin–orbit coupling or phonons, as the bare bands' conductivity masses, averaged over each edge's carriers at 300 K", "program": "The DFT code and BoltzTraP2 26.3.1"}, "notes": ["A carrier's mass is the harmonic mean over directions.", "The distance to the next band is the least at one k-point, among the states within 0.1 eV of the edge.", "A density-of-states mass is that of one band with both spins which would hold as many carriers.", "The moments are held in their order, which a real crystal may have lost at 300 K. Another order, even of nearly the same energy, can halve or double a heavy mass.", "Values are capped at 50 mₑ. A heavier mass is only rough, and the interpolation's noise can make it far too light.", "These masses can depend strongly on the U, and with the same U two codes differed by a quarter in one of our tests. Real carriers in such a crystal may hop as small polarons, which are left out.", "Coordinates of k are in the reciprocal axes of the conventional cell.", "The remaining notes are on the crystal's structure and ground state.", "In our tests on oxides, the gap in r²SCAN with a U missed measured ones by 0.5 eV on average, and was about as often too wide as too narrow.", "r²SCAN+U can choose the wrong magnetic order, or give one to a crystal that really has none."], "caution": "Some of these results are doubtful; see the notes after them.", "values": {"electron_mass_mₑ": 14, "electron_masses_by_direction_mₑ": {"along b": 5.5, "along c": 25, "normal to the bc plane": "over 50"}, "electron_density_of_states_mass_mₑ": 12, "effective_density_of_conduction_states_at_300_K_per_cm3": 1e+21, "conduction_bottom_at": "zone-boundary point k = (0.5, 0.5, 0)", "distance_to_the_next_conduction_band_of_its_spin_eV": 0.0, "distance_to_the_conduction_bottom_of_the_other_spin_eV": 0.03, "hole_mass_mₑ": 6.0, "hole_masses_by_direction_mₑ": {"along c": 2.1, "along b": 43, "normal to the bc plane": "over 50"}, "hole_density_of_states_mass_mₑ": 6.4, "effective_density_of_valence_states_at_300_K_per_cm3": 4e+20, "valence_top_at": "zone-boundary point k = (0.5, 0.5, 0)", "distance_to_the_next_valence_band_of_its_spin_eV": 0.19, "distance_to_the_valence_top_of_the_other_spin_eV": 0.17}, "structure": {"cell": {"a": 16.971, "b": 7.579, "c": 10.002, "beta": 124.21}, "sites": [["Ca", "4e", 0, 0.3356, 0.25], ["Ca", "8f", 0.2015, 0.0309, 0.4628], ["Cr", "4a", 0, 0, 0], ["Cr", "4e", 0, 0.7953, 0.25], ["Si", "8f", 0.1278, 0.3357, 0.6526], ["Si", "8f", 0.1718, 0.2934, 0.149], ["O", "8f", 0.0574, 0.4064, 0.6984], ["O", "8f", 0.0718, 0.0285, 0.7285], ["O", "8f", 0.0856, 0.1959, 0.5049], ["O", "8f", 0.0915, 0.1732, -0.0003], ["O", "8f", 0.1638, 0.4989, 0.0882], ["O", "8f", 0.1805, 0.288, 0.3161], ["O", "8f", 0.2278, 0.2755, 0.8259]], "relaxed_in": "r²SCAN+U (U = 1 eV on Cr)", "starting_structure": "a calculated one from the Materials Project"}, "ground_state": {"method": "r²SCAN+U", "program": "dft", "energy_above_hull_meV_per_atom": 57, "magnetic_order": "ferrimagnetic"}, "notes_on_the_results": {"notes": ["Electrons, whose edge lies at the zone-boundary point k = (0.5, 0.5, 0): 5.54 mₑ along b, 25.4 along c and 790 normal to the bc plane, with a harmonic mean of 13.6. Their density-of-states mass, that of one band with both spins which would hold as many carriers as all their valleys do, is 12.0 mₑ. At the edge's own wavevector, the next band of its spin lies 0.02 eV higher. Among the states within 0.1 eV of the edge, that vertical distance falls to zero. The other spin's edge lies about 0.03 eV higher.", "Holes, whose edge lies at the zone-boundary point k = (0.5, 0.5, 0): 2.11 mₑ along c, 43.1 along b and 510 normal to the bc plane, with a harmonic mean of 6.00. Their density-of-states mass, that of one band with both spins which would hold as many carriers as all their valleys do, is 6.37 mₑ. At the edge's own wavevector, the next band of its spin lies 0.48 eV lower. Among the states within 0.1 eV of the edge, that vertical distance falls to about 0.19 eV. The other spin's edge lies about 0.17 eV lower.", "The remaining notes are on the crystal's structure and ground state.", "Its opposed Cr moments are equal, as in an antiferromagnet, and it counts as ferrimagnetic only because no symmetry relates their sites."], "on_the_method": {"known_error": "We have no test on magnets or on bands as narrow as its electrons' and holes', whose masses depend strongly on the functional and the U, and whose real carriers often hop as small polarons."}}, "run_times": {"this_property": ["r²SCAN+U single point with band energies, 7 runs (46 atoms, 128 k-points, spin-polarised): from 69 s (bands at 1 k-point) to 4.3 min (bands at 320 k-points) on 16 vCPUs (AMD EPYC), summing to 18 min.", "BoltzTraP2, band interpolation and Boltzmann transport (46 atoms, 8 bands, 549 irreducible k-points): 16 s on 4 vCPUs (AMD EPYC).", "Together these used 4.8 vCPU-hours."]}}